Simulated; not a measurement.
{"formula": "Cs3CeY2Te6", "space_group": "C2/m", "property": "Bader charges", "method": {"name": "r²SCAN+rVV10, with Bader's analysis of the density", "program": "our DFT code", "known_error": "In our tests on over 100 crystals, our DFT code's and VASP's mean charges of an element differed by 0.01 e in the median, and by about 0.3 e at most, in perchlorates, where our DFT code's match a calculation with all the electrons."}, "notes": ["A Bader charge is not an oxidation state: in a salt it's usually smaller, and in an alloy it also counts how the atoms share the space.", "Our own script averages the atoms' charges, and gives any maximum of the density on a bond between two like atoms of a non-metal or metalloid to those atoms.", "The values leave out spin–orbit coupling.", "The remaining notes are on the crystal's structure and ground state.", "r²SCAN leaves the 4f electron of trivalent Ce at the Fermi level, which can make an insulator a metal. A partly filled 4f shell has several states in r²SCAN, and a calculation can end in one that is up to 0.1 eV per atom above the lowest.", "r²SCAN+rVV10 can choose the wrong magnetic order, or give one to a crystal that really has none."], "caution": "The crystal's structure or ground state is in some doubt; see the notes after the results.", "values": {"mean_charges_e": {"Cs": 0.76, "Ce": 1.72, "Y": 1.89, "Te": -1.29}, "mean_basin_volumes_Å3": {"Cs": 40.2, "Ce": 23.0, "Y": 16.9, "Te": 50.3}}, "structure": {"cell": {"a": 7.907, "b": 13.695, "c": 9.239, "beta": 106.58}, "sites": [["Cs", "2a", 0, 0, 0], ["Cs", "4g", 0, 0.3364, 0], ["Ce", "2d", 0, 0.5, 0.5], ["Y", "4h", 0, 0.167, 0.5], ["Te", "4i", 0.2218, 0, 0.6923], ["Te", "8j", 0.2358, 0.3289, 0.6938]], "relaxed_in": "r²SCAN+rVV10", "starting_structure": "a calculated one from the Alexandria database"}, "ground_state": {"method": "r²SCAN+rVV10", "program": "our DFT code", "energy_above_hull_meV_per_atom": 3, "magnetic_order": "ferromagnetic", "kind_of_order_is_decided_in_this_method": false}, "notes_on_the_results": {"notes": ["The remaining notes are on the crystal's structure and ground state.", "The magnetic order is undecided, since the lowest states are too close to rank with confidence. The spins lie 7.9 Å or more apart and hardly couple, so they would be paramagnetic at all but the lowest temperatures.", "Beside the open 4f shell of trivalent Ce, the gap in r²SCAN+rVV10 usually opens at the 4f levels, and one of this size was typically a third of HSE06's in our tests."]}, "run_times": {"this_property": ["Our DFT code, r²SCAN+rVV10 single point with Bader charges (12 atoms, 96 k-points, spin-polarised): 3.4 min on 16 vCPUs (Intel Xeon)."]}}